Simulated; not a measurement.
{"formula": "SrCa2Te3", "space_group": "Immm", "property": "point defect", "of": {"defect": "N on Te's site", "site": ["Te", "4j", 0.5, 0, 0.1738]}, "method": {"name": "r²SCAN+rVV10 supercell at one k-point, searched from several starting structures in PBEsol, corrected for its size, and set against HSE06's band edges", "program": "VASP 6.6.1, with our DFT code for the band edges and the permittivity, and pydefect 0.10.1 for the correction", "known_error": "Twenty-four acceptors' levels were 0.26 eV from measured ones on average, and mostly too deep, and localised holes were up to 0.8 eV too deep; formation energies were 0.5 eV off for Schottky and Frenkel pairs, nearly all in halides, and a like calculation of neutral oxygen vacancies was 0.8 eV off."}, "notes": ["Charges from +3 to −1 were calculated, in a supercell of 48 atoms whose images lie 11.2 Å apart. There, at one mean-value k-point, away from Γ, VASP relaxed 18 defect structures with PBEsol, and then, with r²SCAN+rVV10, the best at each charge that the defect held. A relaxation stops, often at its first step in the second functional, once it is predicted to gain under 4 meV more in the first or 8 meV in the second, and that gain is counted. One that runs out of steps may have up to 50 meV left. The size correction (after Kumagai and Oba) uses a static permittivity of 11.0 to 11.6 by axis. Of two sites it is on the one that is lowest at a charge of −1, by 0.06 eV in PBEsol. Its other charges were started only there, and on another site its levels may differ.", "N₂ is taken as no richer than at 1000 K and 1 bar, and all else is at 0 K.", "The remaining notes are on the crystal's structure and ground state.", "The gap in r²SCAN+rVV10 is typically 20 to 30% too narrow, by our tests.", "With spin–orbit coupling a gap in r²SCAN+rVV10 is usually too narrow, so it needn't be nearer the real one than the gap without."], "caution": "Some of these results are doubtful; see the notes after them.", "values": {"host_band_gap_eV": 2.33, "stable_charges": null, "transition_levels": [{"charges": "+2/+1", "above_valence_band_eV": null, "below_conduction_band_eV": null}, {"charges": "+1/0", "above_valence_band_eV": null, "below_conduction_band_eV": null}, {"charges": "0/-1", "above_valence_band_eV": 0.54, "below_conduction_band_eV": 1.78, "kind": "hole localised at the defect"}], "formation_energy_with_fermi_level_at_valence_band_top_eV": {"+2": 2.33, "+1": null, "0": 2.77, "-1": 3.31}, "formation_energy_with_fermi_level_in_mid_gap_eV": 2.15, "growth_for_these_energies": {"favours_the_defect": "most", "chemical_potentials_from_elements_at_0_K_eV": {"N": -1.03, "Te": -2.6}, "in_equilibrium_with": ["the phases into which the crystal would decompose, in its place", "N₂ gas at 1000 K and 1 bar", "solid CaTe from the Materials Project", "solid Ca₆N₂Te₃ from the Materials Project"]}, "unpaired_electrons": {"+2": 1, "+1": 0, "0": 1, "-1": 0}, "capture_of_a_carrier": {"charge_before": 0, "captures": "electron", "zero_phonon_line_eV": 1.79, "relaxation_energy_eV": 0.62, "mean_phonon_energy_meV": 20, "huang_rhys_factor": 31.0, "classical_barrier_to_nonradiative_capture_eV": 0.54, "emission_peak_if_radiative_eV": 1.16, "emission_width_at_300_K_eV": 0.43}}, "structure": {"cell": {"a": 4.561, "b": 6.472, "c": 13.688}, "sites": [["Sr", "2a", 0, 0, 0], ["Ca", "4i", 0, 0, 0.3345], ["Te", "2d", 0.5, 0, 0.5], ["Te", "4j", 0.5, 0, 0.1738]], "relaxed_in": "r²SCAN+rVV10", "starting_structure": "a calculated one from the Alexandria database"}, "ground_state": {"method": "r²SCAN+rVV10", "program": "our DFT code", "energy_above_hull_meV_per_atom": 11, "magnetic_order": "none"}, "notes_on_the_results": {"notes": ["Aligned by the mean electrostatic potential, HSE06's valence-band top lies 0.24 eV below r²SCAN+rVV10's, and its conduction-band bottom 0.16 eV above r²SCAN+rVV10's, whose gap is 1.92 eV with the supercell's settings. These values leave out spin–orbit coupling, which narrows the ground state's gap by 0.27 eV. Unless it is said below, a deep level stays put while those edges move, so its depth changes by that edge's shift.", "The charges' crossing (+2/−1) lies 0.33 eV above the valence-band top. At the level (0/−1) the hole is localised on a single N (one with 3 Ca and 2 Sr neighbours). Its energy is taken from the orbital that it empties, in the distorted cell with that orbital filled, since r²SCAN would spread it out, and moves with the valence-band top from r²SCAN to HSE06.", "At a charge of −1, it has 3 Ca at 2.34 to 2.41 Å and 2 Sr at 2.86 Å, where Te had 4 Ca at 3.17 to 3.24 Å and 2 Sr at 3.30 Å (of which 1 Ca is now 3.84 Å away), and lies 0.4 Å off the site, and 2 Ca atoms have moved 0.8 Å towards the defect's site. At a charge of +2, with one unpaired electron and 76% of the atoms' spin on one N, it has 1 Te at 2.04 Å and 2 Ca at 2.34 Å, where Te had 4 Ca at 3.17 to 3.24 Å and 2 Sr at 3.30 Å (of which 2 Sr are now 5.71 Å away and 2 Ca are now 4.38 Å away), and lies 2.6 Å off the site. At a charge of 0 the defect has the localised hole. 74% of its orbital is on one N, with 10% on one Ca nearby. The N's 3 bonds to Ca, of 2.34 to 2.41 Å, lengthen by between 0.04 and 0.13 Å, and its 2 bonds to Sr, of 2.86 Å, lengthen by between 0.27 and 0.39 Å.", "These energies put the crystal 11 meV per atom above its competing phases of other formulas, which is within the functional's error, so it is taken as level with them, which narrows the chemical potentials' range or fixes them.", "At a charge of 0 the defect can capture an electron from the conduction-band bottom, which frees 1.79 eV. The atoms then move, by 4.4 amu^½ Å in mass-weighted distance, and give 0.62 eV to phonons, so the emission peaks at 1.16 eV. Of that relaxation, 0.17 eV is the correction for the cell's size, mostly for the ions' polarisation beyond it. The motion and its forces are only those within the cell. By the forces that set off that motion, the phonons' mean energy is 20 meV, and so the Huang–Rhys factor is 31. That makes the band 0.26 eV wide at half its height in the cold, and 0.43 eV at 300 K. The two states' parabolas cross 0.54 eV up, which is the classical barrier to capture without light. Any error in HSE06's gap passes into these energies. Stiff modes rule the phonons' mean energy, so the Huang–Rhys factor is a lower bound. In our tests in GaN, this method's emission peaks were 0.15 to 0.9 eV too low.", "The closed shell at a charge of +1 came out unstable beside a stable open one, from whose structure it wasn't started. So a lower form or spin of it may have been missed, and its energy and levels aren't settled.", "These numbers aren't settled, and are only for information. The charges that came out stable are +2, 0 and −1. With the Fermi level at the valence-band top, the formation energy came out at 2.93 eV at a charge of +1. Counted from the valence-band top, the runs put the level (+2/0) at 0.22 eV.", "Its structure at a charge of +1 isn't described here, and may differ by bonds that are broken or made. At a charge of +2 it has moved so far that it is really an interstitial beside a vacancy. Only the nearest neighbours are listed, so longer bonds may be left out."]}, "run_times": {"this_property": ["Our DFT code, r²SCAN single point, 2 runs (6 atoms): 6 s (48 k-points) and 11 s (192 k-points) on 4 vCPUs (AMD EPYC).", "Our DFT code, r²SCAN single point with band energies, 3 runs (6 atoms, 48 k-points): from 11 s (bands at 18 k-points) to 15 s (bands at 38 k-points) on 4 vCPUs (AMD EPYC), summing to 39 s.", "Our DFT code, HSE06 single point with band energies (6 atoms, 48 k-points, bands at 2 k-points): 47 s on 16 vCPUs (Intel Xeon).", "Our DFT code, r²SCAN single point with band energies (6 atoms, 135 k-points, bands at 4 k-points): 7 s on 4 vCPUs (Intel Xeon).", "Our DFT code, r²SCAN DFPT Γ-point phonons, permittivity and Born charges with their ground state (6 atoms, 72 k-points, further k-points of its own for the field's response): 32 s on 16 vCPUs (Intel Xeon).", "pydefect, finite-size charge corrections, 32 runs: 1 to 4 s each on 4 vCPUs (AMD EPYC), summing to 78 s.", "Its runs, timed or not, include those on the perfect crystal, and any on an element, but not those behind its hull of competing phases."]}}